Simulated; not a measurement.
{"formula": "TbRu2Ge2", "space_group": "I4/mmm", "property": "surface energy and work function", "of": {"face": "(1 0 1)", "termination": "Ge, with Ru at 0.46 Å beneath it as cut"}, "method": {"name": "r²SCAN on a slab", "program": "our DFT code", "known_error": "In our r²SCAN tests, work functions were 0.2 eV too low on average and up to 0.7 (37 faces of 16 crystals), and five elements' mean surface energies within 21% of measurement; compounds' are untested."}, "notes": ["The surface stress is rough: in our test on one face of a metal, it went from 0.8 to 1.9 N/m with the mesh and the thickness.", "The slab is bare and stoichiometric. A learned potential (PET-OMat) chose its cut and starting positions, from which r²SCAN relaxed it. A reconstruction may have been missed, and no other thickness was tried.", "The remaining notes are on the crystal's structure and ground state.", "Tb is calculated as trivalent, with its 4f electrons held in the core, so their moment and levels are left out. Its PAW file is pslibrary's, regenerated with an added f projector that was set by agreement with VASP."], "structure": {"cell": {"a": 4.24, "c": 9.809}, "sites": [["Tb", "2a", 0, 0, 0], ["Ru", "4d", 0, 0.5, 0.25], ["Ge", "4e", 0, 0, 0.369]], "relaxed_in": "r²SCAN", "starting_structure": "a measured one from the Crystallography Open Database", "slab": {"atoms": 20, "thickness_A": 15.6, "surface_cell": {"a": 4.24, "b": 5.75, "gamma": 111.6}}}, "values": {"surface_energy_J_per_m2": 1.98, "work_function_eV": 4.69, "tensile_surface_stress_averaged_over_directions_N_per_m": 1.8, "outer_atoms_move_out_from_slab_middle_A": {"Ge": 0.03}}, "ground_state": {"method": "r²SCAN", "program": "our DFT code", "energy_above_hull_meV_per_atom": 0, "magnetic_order_without_4f_moments": "none"}, "notes_on_the_results": {"notes": ["The cut breaks 17.7 Tb–Ge (3.26 Å), 8.8 Ru–Ge (2.42 Å), 8.8 Ru–Ru (3.00 Å), 8.8 Tb–Ru (3.24 Å) and 4.4 Ge–Ge (2.57 Å) bonds per nm², for the two new faces together.", "Another cut of this face gives 2.08 J/m²."]}, "run_times": {"this_property": ["The learned potential PET-OMat, first guess at the structure, which DFT may not use (5 atoms): 8 s on 4 vCPUs (Intel Xeon).", "The learned potential PET-OMat, screening and relaxations of candidate slabs, 3 runs (at most 112 atoms): from 31 s (1 face) to 2.1 min (12 faces) on 16 vCPUs, summing to 3.4 min.", "Our DFT code, r²SCAN relaxation in a fixed cell, 5 runs (cell with vacuum): from 20 s (20 atoms, 81 k-points, 5 steps) to 87 s (30 atoms, 45 k-points, 5 steps) on 16 vCPUs, summing to 4.0 min.", "Our DFT code, r²SCAN single point, 4 runs: from 70 s to 1.9 min (both of those: 5 atoms, 2,366 k-points) on 4 vCPUs (Intel Xeon), summing to 5.8 min.", "Our DFT code, r²SCAN single point, 6 runs: from 19 s (10 atoms, 1,326 k-points) to 2.2 min (40 atoms, 78 k-points, cell with vacuum) on 16 vCPUs, summing to 5.3 min.", "Together these used 3.8 vCPU-hours.", "These runs were for 5 cuts of its faces together."]}}